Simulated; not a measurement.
{"series": "A molecule breaks one of a surface atom's bonds (the proton's relay: none; the surface: Si(100)-(2×1), with one Cl on each dimer atom; the site: 1; the bond: to *Si (a back bond); the atom's end groups: Cl; the atom's bonds to the solid: 3; the strain, in %: 2)", "what_changes": "the etchant", "about": "These values are gathered from the members' own records, and the series may have further members that aren't given here. A pair of members is compared in the methods that have both. The methods disagree on it if two put it in opposite orders, each by more than any stated margin, and it's otherwise too close to tell if one is within that margin. Signs are counted likewise. A percentage is null where the mean size is within the margin. Agreement between methods doesn't show that they're right.", "quantities": [{"quantity": "the adsorption energy, in eV", "methods_and_checks": [{"for": ["Cl₂"], "about": "Plane-wave PAW DFT on slabs in VASP 6.6.1, with no zero-point terms. A learned potential proposed the structures, r²SCAN+rVV10 converged them, and any other method is a single point on those. Where 17 saddles from the same search were set against experiments, mostly for small molecules on silicon and metals, r²SCAN+rVV10's energy from the gas was off by 0.38 eV on average (70% of their mean size), and too low in 16. Against seven measured activation energies of eliminations from silanes, halodisilanes and germanes in the gas, r²SCAN+rVV10 with zero-point terms was off by 0.18 eV on average (8%), and missed our mark on the changes between like reactions (0.28 eV off, or about 100% of their mean size). On those molecules ωB97M-V (7%) and CCSD(T) (5%) met our marks. The highest step of one atom's removal didn't predict the measured activation energies of eight whole etches of Si and SiO₂, and missed our mark. Three of those, all by halogens or their atoms, had a stage for which no path to a stable product was found, and the other five were off by 0.8 eV on average (about 80%). These checks, and any counts of repeated searches, are from calculations in our DFT code, another code. The quickest 26 of 28 steps that were searched afresh in both codes had the same sort of outcome, though in one a search found only a part of the path. Their r²SCAN+rVV10 barriers and other energies differed by a mean 0.018 eV (under 2%), and by at most 0.05 eV but for two reaction energies (0.13 and 0.28 eV), whose searches probably found different products. The other 2 weren't compared. RPBE has no dispersion term, so can put a state that dispersion binds, as it does a large adsorbed molecule, far too high. The methods' agreement is therefore also counted without it."}, {"for": ["HCl"], "about": "Plane-wave PAW DFT on slabs in VASP 6.6.1, with no zero-point terms. A learned potential proposed the structures, r²SCAN+rVV10 converged them, and any other method is a single point on those. Where 17 saddles from the same search were set against experiments, mostly for small molecules on silicon and metals, r²SCAN+rVV10's energy from the gas was off by 0.38 eV on average (70% of their mean size), and too low in 16. Against seven measured activation energies of eliminations from silanes, halodisilanes and germanes in the gas, r²SCAN+rVV10 with zero-point terms was off by 0.18 eV on average (8%), and missed our mark on the changes between like reactions (0.28 eV off, or about 100% of their mean size). On those molecules ωB97M-V (7%) and CCSD(T) (5%) met our marks. The highest step of one atom's removal didn't predict the measured activation energies of eight whole etches of Si and SiO₂, and missed our mark. Three of those, all by halogens or their atoms, had a stage for which no path to a stable product was found, and the other five were off by 0.8 eV on average (about 80%). These checks, and any counts of repeated searches, are from calculations in our DFT code, another code. The quickest 26 of 28 steps that were searched afresh in both codes had the same sort of outcome, though in one a search found only a part of the path. Their r²SCAN+rVV10 barriers and other energies differed by a mean 0.018 eV (under 2%), and by at most 0.05 eV but for two reaction energies (0.13 and 0.28 eV), whose searches probably found different products. The other 2 weren't compared. RPBE has no dispersion term, so can put a state that dispersion binds, as it does a large adsorbed molecule, far too high. The methods' agreement is therefore also counted without it. A value “on a cluster” is a hybrid's on the slab, corrected to the named method on a cluster that is cut from it, and so isn't independent of that hybrid's."}], "members": [{"member": "Cl₂", "note": "Its own record lists a doubt. A search for the etchant's first reaction there has a record of its own.", "r²SCAN+rVV10": -0.18, "HSE06-D3(BJ)": -0.18, "rev-vdW-DF2": -0.17, "RPBE": 0.11}, {"member": "HCl", "r²SCAN+rVV10": -0.16, "HSE06-D3(BJ)": -0.16, "rev-vdW-DF2": -0.15, "RPBE": 0.05, "ωB97M-V on a cluster": -0.14}], "agreement": {"margin": 0.03, "all methods but RPBE and ωB97M-V on a cluster": {"on_each_member's_sign": {"agree": 2, "disagree": 0}, "on_each_pair's_order": {"agree": 0, "disagree": 0, "too_close_to_tell": 1}}, "all methods": {"on_each_member's_sign": {"agree": 0, "disagree": 2}, "on_each_pair's_order": {"agree": 0, "disagree": 0, "too_close_to_tell": 1}}, "HSE06-D3(BJ) against r²SCAN+rVV10": {"on_each_member's_sign": {"agree": 2, "disagree": 0}, "on_each_pair's_order": {"agree": 0, "disagree": 0, "too_close_to_tell": 1}, "mean_difference": 0.0, "mean_absolute_difference_as_percent_of_the_mean_size": 0.0, "mean_absolute_difference_in_changes_between_members_as_percent_of_their_mean_size": null}, "rev-vdW-DF2 against r²SCAN+rVV10": {"on_each_member's_sign": {"agree": 2, "disagree": 0}, "on_each_pair's_order": {"agree": 0, "disagree": 0, "too_close_to_tell": 1}, "mean_difference": 0.01, "mean_absolute_difference_as_percent_of_the_mean_size": 5.9, "mean_absolute_difference_in_changes_between_members_as_percent_of_their_mean_size": null}, "RPBE against r²SCAN+rVV10": {"on_each_member's_sign": {"agree": 0, "disagree": 2}, "on_each_pair's_order": {"agree": 0, "disagree": 0, "too_close_to_tell": 1}, "mean_difference": 0.25, "mean_absolute_difference_as_percent_of_the_mean_size": 147.1, "mean_absolute_difference_in_changes_between_members_as_percent_of_their_mean_size": null}}}, {"quantity": "the reaction energy, in eV", "methods_and_checks": [{"for": ["Cl₂"], "about": "Plane-wave PAW DFT on slabs in VASP 6.6.1, with no zero-point terms. A learned potential proposed the structures, r²SCAN+rVV10 converged them, and any other method is a single point on those. Where 17 saddles from the same search were set against experiments, mostly for small molecules on silicon and metals, r²SCAN+rVV10's energy from the gas was off by 0.38 eV on average (70% of their mean size), and too low in 16. Against seven measured activation energies of eliminations from silanes, halodisilanes and germanes in the gas, r²SCAN+rVV10 with zero-point terms was off by 0.18 eV on average (8%), and missed our mark on the changes between like reactions (0.28 eV off, or about 100% of their mean size). On those molecules ωB97M-V (7%) and CCSD(T) (5%) met our marks. The highest step of one atom's removal didn't predict the measured activation energies of eight whole etches of Si and SiO₂, and missed our mark. Three of those, all by halogens or their atoms, had a stage for which no path to a stable product was found, and the other five were off by 0.8 eV on average (about 80%). These checks, and any counts of repeated searches, are from calculations in our DFT code, another code. The quickest 26 of 28 steps that were searched afresh in both codes had the same sort of outcome, though in one a search found only a part of the path. Their r²SCAN+rVV10 barriers and other energies differed by a mean 0.018 eV (under 2%), and by at most 0.05 eV but for two reaction energies (0.13 and 0.28 eV), whose searches probably found different products. The other 2 weren't compared. RPBE has no dispersion term, so can put a state that dispersion binds, as it does a large adsorbed molecule, far too high. The methods' agreement is therefore also counted without it."}, {"for": ["HCl"], "about": "Plane-wave PAW DFT on slabs in VASP 6.6.1, with no zero-point terms. A learned potential proposed the structures, r²SCAN+rVV10 converged them, and any other method is a single point on those. Where 17 saddles from the same search were set against experiments, mostly for small molecules on silicon and metals, r²SCAN+rVV10's energy from the gas was off by 0.38 eV on average (70% of their mean size), and too low in 16. Against seven measured activation energies of eliminations from silanes, halodisilanes and germanes in the gas, r²SCAN+rVV10 with zero-point terms was off by 0.18 eV on average (8%), and missed our mark on the changes between like reactions (0.28 eV off, or about 100% of their mean size). On those molecules ωB97M-V (7%) and CCSD(T) (5%) met our marks. The highest step of one atom's removal didn't predict the measured activation energies of eight whole etches of Si and SiO₂, and missed our mark. Three of those, all by halogens or their atoms, had a stage for which no path to a stable product was found, and the other five were off by 0.8 eV on average (about 80%). These checks, and any counts of repeated searches, are from calculations in our DFT code, another code. The quickest 26 of 28 steps that were searched afresh in both codes had the same sort of outcome, though in one a search found only a part of the path. Their r²SCAN+rVV10 barriers and other energies differed by a mean 0.018 eV (under 2%), and by at most 0.05 eV but for two reaction energies (0.13 and 0.28 eV), whose searches probably found different products. The other 2 weren't compared. RPBE has no dispersion term, so can put a state that dispersion binds, as it does a large adsorbed molecule, far too high. The methods' agreement is therefore also counted without it. A value “on a cluster” is a hybrid's on the slab, corrected to the named method on a cluster that is cut from it, and so isn't independent of that hybrid's."}], "members": [{"member": "Cl₂", "note": "Its own record lists a doubt. A search for the etchant's first reaction there has a record of its own.", "r²SCAN+rVV10": -1.79, "HSE06-D3(BJ)": -1.66, "rev-vdW-DF2": -1.68, "RPBE": -0.3}, {"member": "HCl", "r²SCAN+rVV10": 0.0, "HSE06-D3(BJ)": 0.07, "rev-vdW-DF2": 0.01, "RPBE": 0.8, "ωB97M-V on a cluster": -0.04}], "agreement": {"margin": 0.03, "all methods but RPBE and ωB97M-V on a cluster": {"on_each_member's_sign": {"agree": 1, "disagree": 0, "too_close_to_tell": 1}, "on_each_pair's_order": {"agree": 1, "disagree": 0}}, "all methods": {"on_each_member's_sign": {"agree": 1, "disagree": 1}, "on_each_pair's_order": {"agree": 1, "disagree": 0}}, "HSE06-D3(BJ) against r²SCAN+rVV10": {"on_each_member's_sign": {"agree": 1, "disagree": 0, "too_close_to_tell": 1}, "on_each_pair's_order": {"agree": 1, "disagree": 0}, "mean_difference": 0.1, "mean_absolute_difference_as_percent_of_the_mean_size": 11.2, "mean_absolute_difference_in_changes_between_members_as_percent_of_their_mean_size": 3.4}, "rev-vdW-DF2 against r²SCAN+rVV10": {"on_each_member's_sign": {"agree": 1, "disagree": 0, "too_close_to_tell": 1}, "on_each_pair's_order": {"agree": 1, "disagree": 0}, "mean_difference": 0.06, "mean_absolute_difference_as_percent_of_the_mean_size": 6.7, "mean_absolute_difference_in_changes_between_members_as_percent_of_their_mean_size": 5.6}, "RPBE against r²SCAN+rVV10": {"on_each_member's_sign": {"agree": 1, "disagree": 0, "too_close_to_tell": 1}, "on_each_pair's_order": {"agree": 1, "disagree": 0}, "mean_difference": 1.15, "mean_absolute_difference_as_percent_of_the_mean_size": 127.9, "mean_absolute_difference_in_changes_between_members_as_percent_of_their_mean_size": 38.5}}}]}